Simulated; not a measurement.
{"formula": "MgZn3Se4", "space_group": "P-43m", "property": "a dopant's or impurity's charge states, levels and formation energy", "of": {"defect": "Te on Se's site"}, "series": ["Guests on Se's site in MgZn3Se4 (P-43m)", "Te on Se's site in different crystals"], "results": {"r²SCAN": {"method": {"name": "r²SCAN supercell at one k-point, searched from several starting structures in PBEsol, corrected for its size, and set against HSE06's band edges, with the energies of the states that are stable or nearly so from a larger supercell of 96 atoms", "program": "VASP 6.6.1 for the supercells and the alignment of the band edges, and our DFT code for the host's permittivities, gap in HSE06 and competing phases, with our own scripts for the search, the relaxations and the size correction", "known_error": "As it's run here, against 16 measured levels of s and p elements on a site (12 in Si or Ge), this method was 0.09 eV off on average, or 7% of the gap (34% at worst), where guessing mid-gap is 31% off. That passed our mark. It gave no value for 2 more. The tests of the method as it's run here weren't blind: the calculation, and our rules for which values count, were refined after results on those cases had been seen, though nothing was fitted to them. Formation energies were checked only for 8 interstitial 3d metals in Si, and were 0.43 eV (16%) from measured ones on average, and mostly too low.", "formation_energies": "They are VASP's, all shifted by under 0.01 eV, which is our DFT code's difference from it on single points at a charge of 0, each with its own elements. That is because VASP's PAW files here are lighter."}, "values": {"host_band_gap_in_HSE06_eV": 2.64, "stable_charges": [0], "further_charges_may_be_stable": true, "transition_levels": [], "formation_energy_with_fermi_level_at_valence_band_top_eV": {"+2": 0.51, "+1": 0.59, "0": 0.22}, "formation_energy_with_fermi_level_in_mid_gap_eV": null, "growth_for_these_energies": {"favours_the_defect": "most", "chemical_potentials_from_elements_at_0_K_eV": {"Te": 0.0, "Se": -0.56}, "in_equilibrium_with": ["the phases into which the crystal would decompose, in its place", "solid ZnTe from the Materials Project", "solid ZnSe from the Materials Project"]}}, "bader_charges": {"method": "Bader's partition of r²SCAN's density in our DFT code, on VASP's structures and spins, in units of e. They are usually much smaller than formal charges.", "by_the_cell's_charge": {"0": {"guest": -0.85, "atom_that_it_replaces": -1.04, "nearest_neighbours": [{"element": "Mg", "count": 1, "mean_charge": 1.63, "in_the_perfect_crystal": 1.64}, {"element": "Zn", "count": 3, "mean_charge": 0.78, "in_the_perfect_crystal": 0.84}]}}}, "second_code": {"method": "Our DFT code repeated the stable states in r²SCAN as single points on VASP's structures and spins, with its own PAW files and its own energies of the elements. It then searched each for a lower electronic state, with the spin free and the atoms held. The structures, the band edges, any change in a larger supercell and any hydrogen-like estimate are taken from the first calculation, so those aren't checked.", "search_by_charge": {"0": "It found no state more than 0.05 eV lower."}}}, "HSE06": {"method": {"name": "HSE06 supercell at one k-point, with the atoms relaxed from where r²SCAN left them after a search in PBEsol, and corrected for its size, with r²SCAN's changes of energy in a larger supercell of 96 atoms", "program": "Our DFT code, after the semilocal runs in VASP 6.6.1, with our own scripts for the search, the relaxations and the size correction", "known_error": "As it's run here, against 18 measured levels of s and p elements on a site (13 in Si or Ge), this method was 0.08 eV off on average, or 9% of the gap (36% at worst), and mostly too high, where guessing mid-gap is 32% off. That passed our mark. The tests of the method as it's run here weren't blind: the calculation, and our rules for which values count, were refined after results on those cases had been seen, though nothing was fitted to them."}, "values": {"host_band_gap_eV": 2.64, "stable_charges": [0], "further_charges_may_be_stable": true, "transition_levels": []}}, "DD-RSH-CAM": {"method": {"name": "DD-RSH-CAM supercell at one k-point, with the atoms relaxed from where r²SCAN left them after a search in PBEsol, and corrected for its size, with r²SCAN's changes of energy in a larger supercell of 96 atoms", "program": "Our DFT code, after the semilocal runs in VASP 6.6.1, with our own scripts for the search, the relaxations and the size correction", "known_error": "As it's run here, against 16 measured levels of s and p elements on a site (13 in Si or Ge), this method was 0.10 eV off on average, or 10% of the gap (42% at worst), and mostly too high, where guessing mid-gap is 31% off. That passed our mark. It gave no value for 2 more. The tests of the method as it's run here weren't blind: the calculation, and our rules for which values count, were refined after results on those cases had been seen, though nothing was fitted to them."}, "values": {"host_band_gap_eV": 3.37, "stable_charges": [2, 0], "further_charges_may_be_stable": true, "transition_levels": [{"charges": "+2/0", "above_valence_band_eV": 0.21, "below_conduction_band_eV": 3.16}]}}}, "agreement": "The functionals r²SCAN, HSE06 and DD-RSH-CAM disagree on whether this defect can turn positive (a donor level): in r²SCAN and HSE06 it is stable at a charge of 0; in DD-RSH-CAM at +2 and 0. A level counts here however deep it is, and needn't dope the crystal. Further charges may be stable in each. No level has a value in two of them. These results aren't independent: the hybrids start from r²SCAN's structures and spins, or from each other's, and try no other charge, and r²SCAN takes HSE06's band edges.", "explaining_quantities": {"about": "These are for the first supercell, and the charges that came out stable, except those whose energy is only an estimate. Each functional relaxes from the last one's structure, and stops once it's predicted to gain under 8 meV more (16 in r²SCAN, after its first step), so distances may be a few hundredths of an Å off its own minimum, or still the last one's. One k-point can split bonds that should be equal, by as much as 6% for a soft centre in a narrow gap, and so a splitting of that size doesn't show a real distortion. A guest's move off its site may be false too. Orbitals are Kohn–Sham ones at the supercell's one k-point, which misses the band edges, and count from that functional's own valence-band top with no correction for the cell's charge, so they aren't transition levels. The nearest atoms needn't all be bonded.", "host_band_edges_on_r²SCAN's_structure_with_the_mean_potentials_aligned": {"r²SCAN": {"valence_band_top_eV": 0.0, "conduction_band_bottom_eV": 2.12}, "HSE06": {"valence_band_top_eV": -0.35, "conduction_band_bottom_eV": 2.29}}, "host_static_permittivity_in_r²SCAN_principal_values": [8.8, 8.8, 8.8], "r²SCAN": {"moments_and_shares": "within VASP's atomic spheres", "nearest_atoms_of_the_replaced_atom_Å": {"Zn": [2.46, 2.46, 2.47], "Mg": [2.54]}, "by_charge": {"0": {"no_atom_moved_in_this_functional": true, "nearest_atoms_Å": {"Zn": [2.6, 2.6, 2.6], "Mg": [2.71]}, "guest_off_its_site_Å": 0.03, "largest_move_of_a_host_atom_Å": 0.2, "the_cell's_moment_μB": 0, "highest_filled_orbital": {"eV": -0.28, "percent_on_the_guest": 21}, "lowest_empty_orbital": {"eV": 3.63, "percent_on_the_guest": 1}}}}, "HSE06": {"moments_and_shares": "Hirshfeld's and Voronoi's, in our DFT code", "nearest_atoms_of_the_replaced_atom_Å": {"Zn": [2.46, 2.46, 2.47], "Mg": [2.54]}, "by_charge": {"0": {"is_settled": false, "no_atom_moved_in_this_functional": true, "nearest_atoms_Å": {"Zn": [2.6, 2.6, 2.6], "Mg": [2.71]}, "guest_off_its_site_Å": 0.03, "largest_move_of_a_host_atom_Å": 0.2, "the_cell's_moment_μB": 0, "highest_filled_orbital": {"eV": -0.27, "percent_on_the_guest": 22}, "lowest_empty_orbital": {"eV": 4.23, "percent_on_the_guest": 1}}}}, "DD-RSH-CAM": {"moments_and_shares": "Hirshfeld's and Voronoi's, in our DFT code", "nearest_atoms_of_the_replaced_atom_Å": {"Zn": [2.47, 2.47, 2.47], "Mg": [2.53]}, "by_charge": {"+2": {"nearest_atoms_Å": {"Se": [2.61], "Zn": [2.7, 2.7], "Mg": [2.81]}, "guest_off_its_site_Å": 0.74, "largest_move_of_a_host_atom_Å": 0.86, "the_cell's_moment_μB": 0, "highest_filled_orbital": {"eV": -0.34, "percent_on_the_guest": 18}, "lowest_empty_orbital": {"eV": 2.77, "percent_on_the_guest": 36}}, "0": {"no_atom_moved_in_this_functional": true, "nearest_atoms_Å": {"Zn": [2.6, 2.61, 2.61], "Mg": [2.7]}, "guest_off_its_site_Å": 0.03, "largest_move_of_a_host_atom_Å": 0.2, "the_cell's_moment_μB": 0, "highest_filled_orbital": {"eV": -0.24, "percent_on_the_guest": 24}, "lowest_empty_orbital": {"eV": 4.93, "percent_on_the_guest": 1}}}}}, "structure": {"host": {"relaxed_in": "r²SCAN", "relaxed_by": "our DFT code", "cell": {"a": 5.738}, "sites": [["Mg", "1a", 0, 0, 0], ["Zn", "3c", 0, 0.5, 0.5], ["Se", "4e", 0.2562, 0.2562, 0.2562]], "starting_structure": "an ordered model of a disordered alloy, made by putting other elements into a structure from the Materials Project or the Crystallography Open Database and relaxing it with the learned potential PET-OMat"}, "defect_in_r²SCAN": {"supercell_vectors_Å": [[-5.738, -5.738, 5.738], [-5.738, 5.738, 5.738], [-5.738, 0.0, -11.475]], "the_16_nearest_atoms_from_the_guest_by_charge_Å": {"0": [["Zn", -1.52, 1.49, 1.49], ["Zn", 1.49, 1.49, -1.52], ["Zn", 1.49, -1.53, 1.49], ["Mg", -1.57, -1.56, -1.57], ["Se", 2.84, 0.02, 2.84], ["Se", 2.85, 2.85, 0.02], ["Se", 0.01, 2.85, 2.85], ["Se", -2.94, 0.02, 2.83], ["Se", 2.84, 0.03, -2.94], ["Se", 2.85, -2.95, 0.02], ["Se", 0.02, -2.95, 2.85], ["Se", 0.02, 2.85, -2.95], ["Se", -2.95, 2.86, 0.02], ["Se", -2.94, -2.95, 0.02], ["Se", 0.02, -2.95, -2.95], ["Se", -2.95, 0.04, -2.96]]}}}, "notes": {"on all the methods": ["Charges from +2 to −1 were calculated, in a supercell of 48 atoms whose images lie 9.9 Å apart. There, at one mean-value k-point, away from Γ, VASP relaxed 46 defect structures with PBEsol, and then, with r²SCAN, the best at each charge that the defect held. A relaxation stops, often at its first step in the second functional, once it is predicted to gain under 4 meV more in the first or 8 meV in the second (16 after its first step), and that gain is counted. One that runs out of steps may have up to 50 meV left. The size correction (after Kumagai and Oba) uses a static permittivity of 8.8. Of the structures in PBEsol, 20 began from random distortions, at charges of +2, +1 and 0, and eight of these came to no usable end. Where PBEsol left other forms near the best there, the lowest few were relaxed in r²SCAN too. Last, three in PBEsol began from the best structure of a nearby charge. That stage found no clearly lower state that is counted.", "An electron that might trap itself beside it wasn't sought.", "Only the nearest neighbours are listed, so longer bonds may be left out.", "Every value leaves out spin–orbit coupling, which in r²SCAN narrows the host's gap by 0.12 eV (6%).", "The host was relaxed with its symmetry kept. On a coarser k-mesh that both codes took, VASP's gap with the supercell's PAW files differs from our DFT code's in HSE06 by −0.017 eV (−0.7%), and in DD-RSH-CAM by −0.040 eV (−1.2%).", "DD-RSH-CAM's share of exact exchange comes from the electronic permittivity in r²SCAN, and wasn't made self-consistent. Fitted to the screening in the random-phase approximation on r²SCAN's bands, its inverse range is 1.21 Å⁻¹.", "The search can still miss a lower structure. In 91 settled defects of a random sample, twelve further random starting structures at each charge that they held lowered the least energy at some Fermi level by over 0.1 eV in 11, in r²SCAN's first supercell. The median of those falls was 0.4 eV (17% of the gap), and the largest 1.9 eV. Counting unstable charges too, 27 of 424 states fell by over 0.1 eV. This record's values include no such further random structures.", "To scale any error here, 0.1 eV is 3.8% of this crystal's gap in HSE06. The tests and other runs of ours that the methods' notes cite mostly used earlier builds of the programs."], "on r²SCAN": ["Aligned by the mean electrostatic potential, HSE06's valence-band top lies 0.35 eV below r²SCAN's, and its conduction-band bottom 0.17 eV above r²SCAN's, whose gap is 2.12 eV with the supercell's settings. Unless it is said below, a deep level stays put while those edges move, so its depth changes by that edge's shift.", "With r²SCAN, VASP also relaxed the states that are stable or nearly so in a larger supercell, of 96 atoms whose images lie 14.1 Å apart, and corrected them likewise. That changed their energies by −0.03 eV at +2 and −0.01 eV at 0. The results include those changes, while the structures are the first cell's. Any other charge takes the change of the nearest one that was repeated. Counting from the valence-band top, the first cell alone gave no level in the gap.", "The defect is neutral at every Fermi level, with no level in the gap. No positive state was found to be stable in the gap (though the crossing (+2/0) lies only 0.14 eV inside the valence band).", "At a charge of 0, it has 3 Zn at 2.60 Å and 1 Mg at 2.71 Å, where Se had 3 Zn at 2.46 Å and 1 Mg at 2.55 Å.", "At a charge of +2 it or the atoms near it can rearrange, but the best such structure that was found misses being stable by 0.28 eV where it comes nearest: it has 2 Zn at 2.68 Å, 1 Se at 2.68 Å and 1 Mg at 2.81 Å, where Se had 3 Zn at 2.46 Å and 1 Mg at 2.55 Å (of which 1 Zn is now 3.70 Å away), and lies 0.7 Å off the site, and one Se atom has moved 0.8 Å towards the defect's site.", "These energies put the crystal 14 meV per atom above its competing phases of other formulas, which is within the functional's error, so it is taken as level with them, which narrows the chemical potentials' range or fixes them.", "The search stops at a charge of −1, though the defect may have room for more electrons. So a level may be missing, and the formation energy too high where the Fermi level is high. Runs beyond it were made, but some didn't settle or moved atoms too far out for this cell.", "These numbers aren't settled, and are only for information. In mid-gap the formation energy came out at 0.22 eV.", "At a charge of +1, where it isn't stable, the last carriers may be the band's own, which only so small a cell holds near the defect. HSE06 often makes so wide a gap too narrow, by a few tenths of an eV or, in the widest, by over 2 eV, so levels may lie further from one edge or both than is given, and one just inside the true gap may be missed. The edges' error also passes into the formation energies of charged states, and of those with a shallow or localised carrier.", "The chemical potentials rest on energies at 0 K in r²SCAN, by our DFT code, of the elements, the host and any competing phases, each relaxed within its symmetry and searched for lower magnetic states in small cells. Those phases were picked from lists of known and predicted crystals by earlier calculations and learned potentials' estimates, so one may have been missed. Unmeasured cells that seem to be only the host with a little of the guest weren't counted.", "The formation energy depends only on the difference between the two chemical potentials, and other pairs may give the same."], "on HSE06": ["Our DFT code then relaxed the perfect cell and three of the defect's structures in HSE06, on the same lattice. The perfect cell's atoms hardly moved. The valence-band top and the gap of 2.64 eV are HSE06's by our DFT code for the crystal's own cell, whose atoms were relaxed likewise, but on a k-mesh and with its symmetry kept. That hardly changed the gap.", "At each structure's end our DFT code searched for a lower electronic state, with the net spin free. The atoms were held in that search, so it can miss a state that is lower only once they have moved. For the states that count it found none more than 0.03 eV lower.", "With r²SCAN, VASP also relaxed the states that are stable or nearly so in a larger supercell, of 96 atoms whose images lie 14.1 Å apart, and corrected them likewise. That changed their energies by −0.03 eV at +2 and −0.01 eV at 0. HSE06 wasn't run in that cell, and its energies at those charges are given the same changes. Any other charge takes the change of the nearest one that was repeated.", "The defect is neutral at every Fermi level, with no level found in the gap. No positive state was found to be stable in the gap (though the crossing (+2/0) lies only 0.09 eV inside the valence band). No negative state was found to be stable in the gap.", "Counting from the valence-band top, the study from r²SCAN's energies, in the same gap, has no level in the gap.", "At a charge of 0, it has 3 Zn at 2.60 Å and 1 Mg at 2.71 Å, where Se had 3 Zn at 2.46 Å and 1 Mg at 2.55 Å.", "At a charge of +2 it can rearrange, but the best such structure that was found misses being stable by 0.17 eV where it comes nearest: it has 1 Se at 2.63 Å, 2 Zn at 2.68 Å and 1 Mg at 2.81 Å, where Se had 3 Zn at 2.46 Å and 1 Mg at 2.55 Å (of which 1 Zn is now 3.74 Å away), and lies 0.7 Å off the site, and one Se atom has moved 0.9 Å towards the defect's site.", "The defect's own relaxation in HSE06 gained 0.02 eV at +2, 0.04 eV at +1 and 0.00 eV at 0.", "The search stops at a charge of −1, though the defect may have room for more electrons. So a level may be missing where the Fermi level is high. Runs beyond it were made, but some didn't settle or moved atoms too far out for this cell.", "HSE06 often makes so wide a gap too narrow, by a few tenths of an eV or, in the widest, by over 2 eV, so levels may lie further from one edge or both than is given, and one just inside the true gap may be missed."], "on DD-RSH-CAM": ["Our DFT code then relaxed the perfect cell and three of the defect's structures in DD-RSH-CAM, on the same lattice. The perfect cell's atoms moved by up to 0.02 Å, which gained 0.03 eV, and the defect's structures were given the same moves beforehand. The valence-band top and the gap of 3.37 eV are DD-RSH-CAM's by our DFT code for the crystal's own cell, whose atoms were relaxed likewise, but on a k-mesh and with its symmetry kept. That widened the gap by 0.01 eV. DD-RSH-CAM's share of exact exchange falls from 100% at short range to 17% at long range, which is the inverse of the crystal's electronic permittivity, and is half way between at 0.4 Å.", "At each structure's end our DFT code searched for a lower electronic state, with the net spin free. The atoms were held in that search, so it can miss a state that is lower only once they have moved. For the states that count it found none more than 0.03 eV lower.", "With r²SCAN, VASP also relaxed the states that are stable or nearly so in a larger supercell, of 96 atoms whose images lie 14.1 Å apart, and corrected them likewise. That changed their energies by −0.03 eV at +2 and −0.01 eV at 0. DD-RSH-CAM wasn't run in that cell, and its energies at those charges are given the same changes. Any other charge takes the change of the nearest one that was repeated.", "As the Fermi level rises through the gap, the defect's charge goes from +2 to 0. (+2/0) lies 0.21 eV above the valence-band top and 3.16 eV below the conduction-band bottom. It takes more than one electron at once (negative U), and there the charge +1 lies 0.16 eV higher. No negative state was found to be stable in the gap.", "Counting from the valence-band top, the study from r²SCAN's energies, in HSE06's gap of 2.6 eV, has no level in the gap.", "At a charge of 0, it has 3 Zn at 2.61 Å and 1 Mg at 2.70 Å, where Se had 3 Zn at 2.47 Å and 1 Mg at 2.53 Å. At a charge of +2, it has 1 Se at 2.61 Å, 2 Zn at 2.70 Å and 1 Mg at 2.81 Å, where Se had 3 Zn at 2.47 Å and 1 Mg at 2.53 Å (of which 1 Zn is now 3.70 Å away), and lies 0.7 Å off the site, and one Se atom has moved 0.9 Å towards the defect's site.", "The defect's own relaxation in DD-RSH-CAM gained 0.02 eV at +2, 0.07 eV at +1 and 0.00 eV at 0.", "The following capture's numbers are only for information, and aren't settled, since one of its two states isn't counted as stable. At a charge of +2 the defect can capture an electron from the conduction-band bottom, which frees 3.01 eV. The atoms then move, by 14.7 amu^½ Å in mass-weighted distance, and give 1.78 eV to phonons, so the emission peaks at 1.23 eV. Of that relaxation, 0.03 eV is the correction for the cell's size, mostly for the ions' polarisation beyond it. The motion and its forces are only those within the cell. By the forces that set off that motion, the phonons' mean energy is 17 meV, and so the Huang–Rhys factor is 105. That makes the band 0.41 eV wide at half its height in the cold, and 0.73 eV at 300 K. The two states' parabolas cross 0.21 eV up, which is the classical barrier to capture without light. Any error in DD-RSH-CAM's gap passes into these energies. This capture is at the level (+2/+1), 0.36 eV above the valence-band top and 3.01 eV below the conduction-band bottom. That isn't among the levels above, since the state at a charge of +1 misses being stable by 0.16 eV where it comes nearest. In that state, with one unpaired electron and 51% of the atoms' spin on one Te, it has 3 Zn at 2.67 to 2.72 Å and 1 Mg at 2.93 Å, where Se had 3 Zn at 2.47 Å and 1 Mg at 2.53 Å.", "That near the valence-band top, and at so high a charge, (+2/0) may not lie in the gap at all, given the error of the correction for the cell's size. The search stops at a charge of −1, though the defect may have room for more electrons. So a level may be missing where the Fermi level is high. Runs beyond it were made, but some didn't settle or moved atoms too far out for this cell."]}, "run_times": ["HSE06 single point, with a search for lower states, in our DFT code (48 atoms): 113 s on 8 vCPUs (AMD EPYC).", "HSE06 relaxation, with a search for lower states, in our DFT code, 4 runs (48 atoms): 54 to 337 s each on 8 vCPUs (AMD EPYC).", "HSE06 band edges of the host in our DFT code (8 atoms): 8 s on 16 vCPUs (AMD EPYC).", "HSE06 relaxation of the host's own cell in our DFT code (8 atoms): 14 s on 8 vCPUs (AMD EPYC).", "HSE06 band edges of the host in our DFT code (8 atoms): 13 s on 8 vCPUs (AMD EPYC).", "DD-RSH-CAM single point, with a search for lower states, in our DFT code, 2 runs (48 atoms): 151 to 178 s each on 8 vCPUs (AMD EPYC).", "DD-RSH-CAM relaxation, with a search for lower states, in our DFT code, 5 runs (48 atoms): 108 to 844 s each on 8 vCPUs (AMD EPYC, Intel Xeon).", "DD-RSH-CAM band edges of the host in our DFT code (8 atoms): 13 s on 16 vCPUs (AMD EPYC).", "DD-RSH-CAM relaxation of the host's own cell in our DFT code (8 atoms): 32 s on 8 vCPUs (Intel Xeon).", "DD-RSH-CAM band edges of the host in our DFT code (8 atoms): 18 s on 8 vCPUs (Intel Xeon).", "HSE06 single point of a reference in our DFT code, 2 runs (3 atoms): 17 to 22 s each on 8 vCPUs (AMD EPYC).", "r²SCAN single point, with a search for lower states, in our DFT code, 2 runs (48 atoms): 40 s each on 8 vCPUs (AMD EPYC).", "r²SCAN single point of a reference in our DFT code, 2 runs (3 atoms): 3 to 20 s each on 8 vCPUs (AMD EPYC, Intel Xeon)."]}